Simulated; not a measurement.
{"formula": "W2MoTe6", "space_group": "P-6m2", "property": "band gap", "method": {"name": "HSE06, without phonons or spin–orbit coupling, but for the values that name the coupling", "program": "dft", "known_error": "In our tests on 150 semiconductors to which it gave 1 to 4 eV, HSE06 missed the measured gap by 0.3 eV on average, and was up to about 1 eV too narrow in ionic ones."}, "notes": ["HSE06's band edges were sought on its k-mesh, at points where the ground state's bands lie at or near their edges, and where its own levels pointed to a narrower gap. So a place that symmetry doesn't fix is usually taken from those bands, and is only rough.", "The change that spin–orbit coupling makes to the gap is from HSE06 made self-consistent with it.", "In our tests on 16 gaps under 4 eV, HSE06 with the coupling was 0.2 eV narrower than measured on average, and it can be 1 eV narrower in an ionic crystal.", "Coordinates of k are in the reciprocal axes of the conventional cell."], "values": {"band_gap_eV": 1.26, "gap_type": "indirect, but nearly direct", "valence_top_at": "H", "conduction_bottom_at": "near k = (0.2, 0.2, 0)", "least_direct_gap_eV": 1.28, "least_direct_gap_at": "H", "band_gap_with_spin_orbit_eV": 0.88, "least_direct_gap_with_spin_orbit_eV": 0.9}, "structure": {"cell": {"a": 3.539, "c": 22.045}, "sites": [["W", "2g", 0, 0, 0.3221], ["Mo", "1c", "1/3", "2/3", 0], ["Te", "2g", 0, 0, 0.0815], ["Te", "2h", "1/3", "2/3", 0.2404], ["Te", "2h", "1/3", "2/3", 0.4037]], "relaxed_in": "r²SCAN+rVV10", "starting_structure": "a calculated one from the Alexandria database"}, "ground_state": {"method": "r²SCAN+rVV10", "program": "dft", "energy_above_hull_meV_per_atom": 32, "band_gap_eV": 0.97, "band_gap_with_spin_orbit_eV": 0.67, "magnetic_order": "none"}, "run_times": {"this_property": ["HSE06 single point with band energies, 2 runs (9 atoms): 16 s (25 k-points, bands at 2 k-points) and 69 s (128 k-points, bands at 3 k-points) on 16 vCPUs (AMD EPYC).", "HSE06+SOC single point with band energies (9 atoms, 25 k-points, bands at 2 k-points): 2.1 min on 16 vCPUs (AMD EPYC).", "Together these used 57 vCPU-minutes."]}}